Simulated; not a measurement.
{"formula": "Cu2ZnGeSe4", "space_group": "I-42m", "property": "point defect", "of": {"defect": "Mg on Cu's site"}, "method": {"name": "HSE06 supercell at one k-point, with the atoms relaxed from where r²SCAN left them after a search in PBEsol, and corrected for its size, with r²SCAN's changes of energy in a larger supercell of 128 atoms", "program": "VASP 6.6.1, with our DFT code for the band gap and the permittivities, and pydefect 0.10.1 for the correction", "known_error": "Twenty donors' levels were 0.13 eV from measured ones on average, but the eight deeper than 0.1 eV were 0.3 off and the worst 1.2; those tests had no larger supercell, no relaxation in the hybrid and no host whose gap r²SCAN closes."}, "notes": ["Charges from +1 to −1 were calculated, in a supercell of 48 atoms whose images lie 10.4 Å apart. There, at one mean-value k-point, away from Γ, VASP relaxed eight defect structures with PBEsol, and then, with r²SCAN, the best at each charge that the defect held. A relaxation stops, often at its first step in the second functional, once it is predicted to gain under 4 meV more in the first or 8 meV in the second, and that gain is counted. One that runs out of steps may have up to 50 meV left. The size correction (after Kumagai and Oba) uses a static permittivity of 12.8 to 13.3 by axis, from our DFT code's perturbation theory with r²SCAN. That functional gives this crystal a direct gap of only 0.09 eV, so the permittivity is a rough one, from a coarse k-mesh that avoids the points of high symmetry.", "A shallow level's depth isn't the hybrid's own, since the model takes its mass and permittivity from the study in r²SCAN.", "The remaining notes are on the crystal's structure and ground state.", "Another structure of this formula, one from our own calculations in space group I-4, lies 5 meV per atom below the crystal.", "r²SCAN puts Cu's and Ag's filled d levels too high, so such a compound's gap is typically 0.6 to 1.1 eV too narrow, and can close."], "caution": "Some of these results are doubtful; see the notes after them.", "values": {"host_band_gap_eV": 0.93, "stable_charges": [1, 0], "transition_levels": [{"charges": "+1/0", "above_valence_band_eV": 0.93, "below_conduction_band_eV": 0.0, "kind": "shallow donor"}]}, "structure": {"cell": {"a": 5.58, "c": 11.187}, "sites": [["Cu", "4d", 0, 0.5, 0.25], ["Zn", "2a", 0, 0, 0], ["Ge", "2b", 0, 0, 0.5], ["Se", "8i", 0.2451, 0.2451, 0.3709]], "relaxed_in": "r²SCAN", "starting_structure": "a calculated one from the Materials Project"}, "ground_state": {"method": "r²SCAN", "program": "our DFT code", "energy_above_hull_meV_per_atom": 8, "magnetic_order": "none"}, "notes_on_the_results": {"notes": ["VASP then relaxed the perfect cell and two of the defect's structures in HSE06, on the same lattice. The perfect cell's atoms moved by up to 0.04 Å, which gained 0.13 eV, and the defect's structures were given the same moves beforehand. The valence-band top is the perfect cell's highest level, moved by r²SCAN's step from its k-point to the true top. The gap of 0.93 eV is HSE06's by our DFT code on r²SCAN's structure, plus the 0.13 eV by which relaxing widened it at the cell's k-point.", "With r²SCAN, VASP also relaxed the states that are stable or nearly so in a larger supercell, of 128 atoms whose images lie 15.8 Å apart, and corrected them likewise. That changed their energies by 0.00 eV at +1. HSE06 wasn't run in that cell, and its energies at those charges are given the same changes.", "As the Fermi level rises through the gap, the defect's charge goes from +1 to 0. (+1/0) is shallow: no deeper state of its electron was found, and a hydrogen-like model with a calculated band mass of 0.088 free-electron masses binds it by under 0.01 eV. No negative state was found to be stable in the gap.", "Counting from the valence-band top, the study from r²SCAN's energies, in HSE06's gap of 0.80 eV on r²SCAN's structure, has (+1/0) shallow, under 0.01 eV from the conduction-band bottom by a hydrogen-like model.", "At a charge of +1, it has 4 Se at 2.53 Å, where Cu had 4 Se at 2.41 Å.", "The defect's own relaxation in HSE06 gained 0.01 eV at +1 and 0.07 eV at 0.", "At a charge of −1 the extra electrons spread widely from each of the search's usual starting structures that settled in PBEsol, whose conduction band lies too low. So four distorted starting structures were relaxed again at a k-point where that band lies 0.24 eV higher. None gave a settled structure with those electrons localised in the gap. A DX centre isn't ruled out.", "With so narrow a gap in r²SCAN the bands are far from parabolic, so the band mass is rough, and so is a shallow level's depth. Only the nearest neighbours are listed, so longer bonds may be left out."]}, "run_times": {"this_property": ["Our DFT code, r²SCAN single point (8 atoms, 75 k-points): 7 s on 4 vCPUs (AMD EPYC).", "Our DFT code, HSE06 single point with band energies, 2 runs (8 atoms, 5×5×5 k-mesh): 74 s (bands at 2 k-points) and 80 s (bands at 3 k-points) on 16 vCPUs (AMD EPYC).", "Our DFT code, HSE06 single point (8 atoms, 5×5×5 k-mesh): 39 s on 16 vCPUs (AMD EPYC).", "Our DFT code, r²SCAN single point with band energies (8 atoms, 147 k-points, bands at 4 k-points): 9 s on 4 vCPUs (AMD EPYC).", "Our DFT code, r²SCAN DFPT permittivity and Born charges with their ground state (8 atoms, 75 k-points): 11 min on 4 vCPUs (AMD EPYC).", "Our DFT code, r²SCAN DFPT Γ-point phonons with their ground state (8 atoms, 75 k-points): 12 min on 16 vCPUs (AMD EPYC).", "pydefect, finite-size charge corrections, 10 runs: 2 to 3 s each on 4 vCPUs (AMD EPYC), summing to 23 s.", "Its runs, timed or not, include those on the perfect crystal, and the semilocal search for the defect's structures."]}}